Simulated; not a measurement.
{"formula": "Sc2Ni2Au", "space_group": "P4/mbm", "property": "Mössbauer parameters", "of": {"nucleus": "197Au"}, "method": {"name": "r²SCAN", "program": "dft", "known_error": "Those of linear gold(I) were 11 to 38% too small, and those of square-planar gold(III) up to 1.9 mm/s off, most of all where the measured one is near zero."}, "notes": ["Spin–orbit coupling is left out, which can move the gradients at and beside Au. In our tests it moved some heavy elements' by next to nothing, and Bi's in Bi₂Se₃ by over half.", "The line was fitted to shifts from −1.47 to +2.45 mm/s, so one outside that range may be further off."], "values": {"sites": {"Au": {"isomer_shift_mm_per_s": null, "quadrupole_splitting_mm_per_s": 3.58, "Vzz_1e21_V_per_m2": 33.7, "asymmetry": 0, "Vzz_axis": "along c"}}}, "structure": {"cell": {"a": 6.912, "c": 3.344}, "sites": [["Sc", "4g", 0.1747, 0.6747, 0], ["Ni", "4h", 0.3767, 0.8767, 0.5], ["Au", "2b", 0, 0, 0.5]], "relaxed_in": "r²SCAN", "starting_structure": "a calculated one from the Alexandria database"}, "ground_state": {"method": "r²SCAN", "program": "dft", "energy_above_hull_meV_per_atom": 53, "magnetic_order": "none"}, "notes_on_the_results": {"notes": ["The parameters are for atoms at rest. Velocities are for the γ ray of 77.3 keV. The splitting has the sign of eQVzz, for the ground level's tabulated quadrupole moment Q of +547 mb (Stone, IAEA, INDC(NDS)-0833, 2021).", "At Au the isomer shift comes out as +4.50 mm/s.", "By Löwdin's projections in the DFT code, Au's d orbitals hold 9.64 electrons, and dxy + dx²−y² − (dxz + dyz)/2 − dz² is −0.05, with z along the axis of Vzz. These counts move charge from anions to cations, so they compare only between sites with like neighbours, and to about 0.03 electron. A positive imbalance makes Vzz more positive, but uneven p orbitals, which aren't counted, often outweigh it.", "The isomer shift is against a source in Pt, from the density at the nucleus by a straight line that is fitted to the measured shifts of 12 sites. It misses those by nearly a fifth of their range, so the shift isn't given as a value."]}, "run_times": {"this_property": ["r²SCAN single point with electric field gradients (10 atoms, 2,448 k-points): 55 s on 4 vCPUs (Intel Xeon).", "r²SCAN single point with electric field gradients on a coarser k-mesh as a check (10 atoms, 1,176 k-points): 72 s on 4 vCPUs (Intel Xeon).", "r²SCAN single point (10 atoms, 500 k-points): 19 s on 4 vCPUs (AMD EPYC).", "Together these used 9.7 vCPU-minutes."]}}